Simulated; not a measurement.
{"formula": "Rb2Mg(SeO4)2·6H2O", "space_group": "P2_1/c", "property": "spin–orbit splittings at the band edges", "method": {"name": "r²SCAN with spin–orbit coupling", "program": "dft", "known_error": "In our tests on 11 semiconductors with no atom heavier than tellurium, r²SCAN's split-off energies were typically 5% under the measured ones (in Carrier and Wei, arXiv:cond-mat/0403409), while its gaps are usually too narrow, and its spin splittings have had only one test against measurement (Sakano et al., arXiv:1205.3005)."}, "notes": ["The bands, and so the gap, were made self-consistent with spin–orbit coupling, with no atom moved.", "The crystal has an inversion, which with time reversal keeps every level twofold, so no band's spins are split.", "Coordinates of k are in the reciprocal axes of the conventional cell.", "The remaining notes are on the crystal's structure and ground state.", "The gap in r²SCAN is typically 20 to 30% too narrow, by our tests."], "values": {"r²SCAN_gap_without_the_coupling_eV": 4.94, "r²SCAN_gap_with_the_coupling_eV": 4.94, "valence_top_at": "near k = (0.46, 0, −0.5)", "conduction_bottom_at": "Γ", "valence_spin_splitting_meV": 0, "valence_spin_splitting_coefficient_α_eV_Å": 0, "conduction_spin_splitting_meV": 0, "conduction_spin_splitting_coefficient_α_eV_Å": 0}, "structure": {"cell": {"a": 6.348, "b": 12.575, "c": 9.351, "beta": 104.97}, "sites": [["Rb", "4e", 0.3382, 0.1559, 0.6322], ["Mg", "2a", 0, 0, 0], ["H", "4e", -0.0057, 0.1841, 0.8534], ["H", "4e", 0.0737, 0.5949, 0.7664], ["H", "4e", 0.0927, 0.1255, 0.2401], ["H", "4e", 0.3153, 0.0884, 0.2091], ["H", "4e", 0.3294, 0.6385, 0.5258], ["H", "4e", 0.3374, 0.5575, 0.401], ["Se", "4e", 0.2721, 0.6373, 0.0956], ["O", "4e", 0.0195, 0.109, 0.8336], ["O", "4e", 0.0406, 0.68, 0.1258], ["O", "4e", 0.1632, 0.1078, 0.1616], ["O", "4e", 0.2256, 0.5675, 0.9423], ["O", "4e", 0.2889, 0.5656, 0.4918], ["O", "4e", 0.403, 0.5606, 0.2335], ["O", "4e", 0.431, 0.7395, 0.0867]], "relaxed_in": "r²SCAN", "starting_structure": "a measured one from the Crystallography Open Database"}, "ground_state": {"method": "r²SCAN", "program": "dft", "energy_above_hull_meV_per_atom": 0, "magnetic_order": "none"}, "notes_on_the_results": {"notes": ["Without the coupling, neither edge is a threefold level that lies clear of the other bands, so no split-off energy is given."]}, "run_times": {"this_property": ["r²SCAN+SOC single point with band energies (62 atoms, 12 k-points, with a search for the band edges over many further k-points): 33 s on 16 vCPUs (AMD EPYC)."]}}